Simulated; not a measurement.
{"formula": "CuHg2F8", "space_group": "C2/m", "property": "Bader charges", "method": {"name": "r²SCAN, with Bader's analysis of the density", "program": "our DFT code", "known_error": "In our tests on over 100 crystals, our DFT code's and VASP's mean charges of an element differed by 0.01 e in the median, and by about 0.3 e at most, in perchlorates, where our DFT code's match a calculation with all the electrons."}, "notes": ["Sites are numbered by element in the order of the structure's list, and are given only where an element's atoms differ by 0.05 e or more.", "A Bader charge is not an oxidation state: in a salt it's usually smaller, and in an alloy it also counts how the atoms share the space.", "Our own script averages the atoms' charges, and gives any maximum of the density on a bond between two like atoms of a non-metal or metalloid to those atoms.", "Electrons between the atoms, as in an electride, count as an atom's unless the density has a maximum there.", "The values leave out spin–orbit coupling.", "The remaining notes are on the crystal's structure and ground state.", "Without a U, r²SCAN can turn an insulating oxide or halide with moments into a metal.", "r²SCAN can give a metal moments that are too large, or that the real one lacks, and can choose the wrong order."], "caution": "The crystal's structure or ground state is in some doubt; see the notes after the results.", "values": {"mean_charges_e": {"Cu": 1.79, "Hg": 1.51, "F": -0.6}, "charges_of_unlike_sites_e": {"F1": -0.56, "F2": -0.63, "F3": -0.61}, "mean_basin_volumes_Å3": {"Cu": 6.7, "Hg": 15.8, "F": 13.0}}, "structure": {"cell": {"a": 9.201, "b": 7.139, "c": 4.584, "beta": 108.95}, "sites": [["Cu", "2a", 0, 0, 0], ["Hg", "4i", 0.3352, 0, 0.6562], ["F", "4i", 0.1191, 0, 0.7555], ["F", "4i", 0.412, 0, 0.2061], ["F", "8j", 0.1321, 0.1796, 0.2503]], "relaxed_in": "r²SCAN", "starting_structure": "a calculated one from the Alexandria database"}, "ground_state": {"method": "r²SCAN", "program": "our DFT code", "energy_above_hull_meV_per_atom": 26, "magnetic_order": "antiferromagnetic", "kind_of_order_is_decided_in_this_method": false}, "notes_on_the_results": {"notes": ["The remaining notes are on the crystal's structure and ground state.", "The magnetic order is undecided, since the lowest states are too close to rank with confidence."]}, "run_times": {"this_property": ["Our DFT code, r²SCAN single point with Bader charges (22 atoms, 384 k-points, spin-polarised): 57 s on 16 vCPUs (AMD EPYC)."]}}